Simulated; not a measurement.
{"formula": "ZrCoP", "space_group": "P6_3/mmc", "property": "Bader charges", "method": {"name": "r²SCAN, with Bader's analysis of the density", "program": "our DFT code", "known_error": "In our tests on over 100 crystals, our DFT code's and VASP's mean charges of an element differed by 0.01 e in the median, and by about 0.3 e at most, in perchlorates, where our DFT code's match a calculation with all the electrons."}, "notes": ["A Bader charge is not an oxidation state: in a salt it's usually smaller, and in an alloy it also counts how the atoms share the space.", "Our own script averages the atoms' charges, and gives any maximum of the density on a bond between two like atoms of a non-metal or metalloid to those atoms.", "Electrons between the atoms, as in an electride, count as an atom's unless the density has a maximum there.", "The remaining notes are on the crystal's structure and ground state.", "r²SCAN puts the magnetic metals Cr, Fe and Co too low in energy beside many of their compounds, so one that has been made can seem unstable, most of all where that element is among its competing phases."], "caution": "The crystal's structure or ground state is in some doubt; see the notes after the results.", "structure": {"cell": {"a": 3.719, "c": 7.322}, "sites": [["Zr", "2a", 0, 0, 0], ["Co", "2c", "1/3", "2/3", 0.25], ["P", "2d", "1/3", "2/3", 0.75]], "relaxed_in": "r²SCAN", "starting_structure": "a calculated one from the Open Quantum Materials Database"}, "values": {"mean_charges_e": {"Zr": 1.74, "Co": -0.59, "P": -1.15}, "mean_basin_volumes_Å3": {"Zr": 13.2, "Co": 13.5, "P": 17.2}}, "ground_state": {"method": "r²SCAN", "program": "our DFT code", "energy_above_hull_meV_per_atom": 55, "magnetic_order": "none"}, "notes_on_the_results": {"notes": ["The remaining notes are on the crystal's structure and ground state.", "The crystal lies 55 meV per atom above another structure of this formula, one from the Materials Project in space group Pnma."]}, "run_times": {"this_property": ["Our DFT code, r²SCAN single point with Bader charges (6 atoms, 1,183 k-points): 15 s on 4 vCPUs (Intel Xeon)."]}}